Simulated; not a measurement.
{"formula": "ZnFeF5·2H2O", "space_group": "Imma", "property": "phonon spectrum", "method": {"name": "harmonic phonons by finite displacements in r²SCAN+U", "program": "The DFT code for the forces and phonopy 4.13 for the interpolation, with our own scripts for the force constants and sums", "known_error": "In our tests of r²SCAN on magnetic insulators, mostly with a U, the highest optical frequency at Γ, without any longitudinal shift, was typically 1% from the measured one and at worst 35% (17 crystals), and the entropy, which lacks the spins' part, up to 22% too low (4)."}, "notes": ["The force constants are from frozen waves at 5 distinct wavevectors, on a superlattice that is at least 12 Å across.", "The LO–TO splitting is from Born charges and ε∞ found by perturbation theory with PBEsol+U, on the crystal as relaxed in PBEsol+U, with a U of 3.5 eV on Fe, so the longitudinal modes and the highest frequency are less sure than the rest.", "The optical frequencies at Γ are without the shift of the longitudinal modes.", "The sums over the modes are given whether or not the crystal survives to each temperature, and leave out anharmonicity, thermal expansion and the spins' part.", "An instability between the calculated wavevectors could be missed, as could a weak one to a uniform strain.", "The Debye temperature is that of a Debye spectrum with the same mean frequency, and can lie far from the usual one, which rests on the sound waves.", "The dispersion's lines are in the reciprocal axes of the conventional cell, and run from Γ up to the wave that doubles the primitive cell. A point with * is interpolated, which is least sure for the lowest branches, and can make a real mode imaginary. At ζ = 0 the longitudinal modes have their shift for that direction.", "Wavevectors q are in the reciprocal axes of the conventional cell. After ≡ comes the shortest equivalent one.", "The remaining notes are on the crystal's structure and ground state.", "A measured crystal that otherwise matches it is reported with a distortion to a lower symmetry, which the calculated one lacks.", "In our tests on five chlorides and bromides, the gap in r²SCAN with a U was up to 1.5 eV too narrow. We have tested no fluoride, whose gap may be several eV too narrow.", "r²SCAN+U can choose the wrong magnetic order, or give one to a crystal that really has none."], "values": {"has_imaginary_modes": false, "highest_frequency_cm-1": 3680, "optical_frequencies_at_gamma_cm-1": [75, 91, 91, 100, 104, 106, 112, 114, 134, 136, 145, 150, 151, 153, 163, 170, 180, 180, 180, 182, 198, 198, 206, 214, 216, 242, 248, 252, 256, 267, 282, 289, 298, 300, 301, 309, 335, 345, 350, 356, 396, 405, 406, 408, 433, 442, 461, 466, 466, 468, 470, 474, 500, 532, 577, 580, 602, 606, 637, 658, 673, 720, 724, 1644, 1652, 1687, 1688, 3572, 3575, 3578, 3593, 3622, 3629, 3632, 3632], "highest_longitudinal_frequency_at_gamma_cm-1": 3680, "frequencies_at_zone_boundary_cm-1": {"q = (0, 1/2, 1/2)": [40, 65, 68, 78, 87, 92, 95, 96, 117, 120, 121, 121, 134, 138, 139, 148, 158, 183, 184, 184, 187, 190, 195, 198, 199, 218, 222, 233, 239, 249, 250, 253, 258, 267, 275, 280, 292, 295, 305, 339, 346, 377, 379, 399, 399, 410, 415, 430, 430, 440, 442, 459, 465, 487, 498, 536, 575, 577, 589, 592, 642, 652, 656, 656, 721, 724, 1644, 1657, 1687, 1692, 3572, 3573, 3586, 3607, 3624, 3625, 3631, 3634], "q = (0, 0, 1) ≡ (0, 1, 0)": [45, 64, 86, 89, 91, 95, 107, 113, 118, 122, 124, 124, 133, 138, 141, 143, 153, 168, 177, 183, 188, 188, 190, 199, 217, 223, 225, 228, 234, 245, 250, 256, 257, 277, 277, 279, 280, 292, 294, 309, 367, 382, 387, 397, 400, 405, 410, 415, 418, 424, 451, 460, 498, 498, 519, 538, 563, 573, 587, 616, 641, 642, 650, 666, 716, 730, 1645, 1653, 1683, 1695, 3572, 3574, 3581, 3601, 3624, 3624, 3627, 3642], "q = (1/2, 0, 1/2)": [59, 59, 63, 73, 85, 86, 97, 108, 112, 116, 123, 134, 135, 145, 150, 153, 161, 164, 177, 187, 191, 192, 198, 198, 204, 222, 228, 230, 241, 249, 256, 262, 270, 272, 276, 278, 288, 307, 312, 325, 342, 347, 365, 392, 403, 403, 421, 430, 433, 436, 443, 458, 476, 491, 494, 525, 582, 583, 598, 605, 621, 659, 680, 692, 695, 705, 1662, 1666, 1670, 1676, 3575, 3578, 3581, 3582, 3625, 3632, 3634, 3651], "q = (1/2, 1/2, 0)": [68, 68, 74, 74, 84, 84, 106, 106, 120, 120, 125, 125, 134, 134, 145, 145, 156, 156, 171, 171, 186, 186, 207, 207, 215, 215, 236, 236, 244, 244, 252, 252, 271, 271, 286, 286, 291, 291, 320, 320, 370, 370, 374, 374, 403, 403, 416, 416, 437, 437, 457, 457, 475, 475, 506, 506, 587, 587, 601, 601, 648, 648, 682, 682, 699, 699, 1664, 1664, 1672, 1672, 3574, 3574, 3582, 3582, 3627, 3627, 3648, 3648]}, "dispersion_cm-1": {"(ζ, 0, 0)": {"ζ = 0": [0, 0, 0, 75, 91, 91, 100, 104, 106, 112, 116, 134, 136, 145, 150, 151, 153, 163, 170, 179, 180, 182, 190, 198, 198, 206, 214, 216, 242, 252, 256, 267, 267, 282, 289, 298, 300, 301, 335, 345, 350, 353, 356, 396, 405, 406, 408, 433, 442, 461, 466, 466, 468, 474, 483, 532, 543, 580, 602, 602, 606, 637, 673, 677, 720, 724, 1644, 1652, 1687, 1688, 3572, 3575, 3578, 3593, 3622, 3632, 3632, 3680], "ζ = 1/2*": [58, 61, 72, 73, 83, 95, 98, 108, 117, 122, 125, 128, 131, 135, 143, 155, 157, 159, 169, 176, 184, 188, 199, 206, 208, 221, 224, 230, 243, 252, 263, 263, 267, 270, 275, 283, 293, 304, 309, 322, 361, 369, 370, 384, 389, 405, 415, 431, 431, 438, 457, 461, 461, 492, 505, 506, 587, 589, 592, 608, 634, 659, 679, 685, 693, 705, 1663, 1666, 1670, 1673, 3572, 3576, 3581, 3584, 3625, 3632, 3634, 3662], "ζ = 1": [45, 64, 86, 89, 91, 95, 107, 113, 118, 122, 124, 124, 133, 138, 141, 143, 153, 168, 177, 183, 188, 188, 190, 199, 217, 223, 225, 228, 234, 245, 250, 256, 257, 277, 277, 279, 280, 292, 294, 309, 367, 382, 387, 397, 400, 405, 410, 415, 418, 424, 451, 460, 498, 498, 519, 538, 563, 573, 587, 616, 641, 642, 650, 666, 716, 730, 1645, 1653, 1683, 1695, 3572, 3574, 3581, 3601, 3624, 3624, 3627, 3642]}, "(0, ζ, 0)": {"ζ = 0": [0, 0, 0, 75, 91, 96, 104, 104, 106, 112, 114, 134, 136, 145, 151, 153, 163, 170, 171, 179, 180, 182, 194, 198, 198, 206, 214, 216, 242, 248, 252, 256, 267, 282, 294, 298, 300, 301, 309, 335, 345, 350, 392, 396, 405, 406, 408, 438, 442, 461, 466, 468, 470, 474, 500, 532, 577, 580, 600, 602, 606, 637, 658, 673, 720, 724, 1644, 1652, 1688, 1689, 3575, 3578, 3581, 3593, 3622, 3629, 3632, 3632], "ζ = 1/2*": [48, 50, 70, 73, 80, 100, 104, 114, 115, 116, 127, 129, 131, 135, 138, 151, 164, 167, 173, 176, 178, 182, 197, 199, 205, 212, 223, 230, 241, 244, 246, 247, 270, 282, 287, 291, 292, 293, 295, 334, 351, 361, 395, 403, 405, 405, 413, 417, 423, 444, 462, 466, 468, 499, 504, 532, 570, 583, 594, 610, 626, 639, 654, 668, 718, 727, 1644, 1653, 1684, 1693, 3573, 3575, 3581, 3598, 3623, 3627, 3629, 3638], "ζ = 1": [45, 64, 86, 89, 91, 95, 107, 113, 118, 122, 124, 124, 133, 138, 141, 143, 153, 168, 177, 183, 188, 188, 190, 199, 217, 223, 225, 228, 234, 245, 250, 256, 257, 277, 277, 279, 280, 292, 294, 309, 367, 382, 387, 397, 400, 405, 410, 415, 418, 424, 451, 460, 498, 498, 519, 538, 563, 573, 587, 616, 641, 642, 650, 666, 716, 730, 1645, 1653, 1683, 1695, 3572, 3574, 3581, 3601, 3624, 3624, 3627, 3642]}, "(0, 0, ζ)": {"ζ = 0": [0, 0, 0, 77, 91, 91, 100, 104, 106, 112, 114, 136, 145, 150, 151, 153, 163, 166, 170, 179, 180, 180, 190, 198, 198, 206, 214, 216, 242, 248, 252, 256, 270, 282, 289, 298, 300, 301, 309, 335, 345, 353, 356, 396, 405, 406, 416, 433, 448, 466, 466, 468, 470, 474, 500, 532, 557, 577, 580, 602, 606, 637, 658, 673, 720, 724, 1644, 1661, 1687, 1688, 3572, 3575, 3593, 3615, 3622, 3629, 3632, 3632], "ζ = 1/2*": [50, 60, 72, 79, 86, 89, 91, 97, 105, 116, 116, 129, 135, 139, 143, 163, 164, 174, 180, 182, 186, 189, 190, 201, 210, 212, 219, 230, 236, 249, 250, 256, 258, 272, 278, 286, 290, 293, 300, 328, 346, 372, 386, 388, 393, 403, 413, 425, 429, 435, 465, 468, 474, 498, 504, 523, 570, 579, 582, 597, 629, 652, 660, 662, 720, 726, 1644, 1658, 1686, 1692, 3571, 3575, 3586, 3608, 3623, 3628, 3629, 3635], "ζ = 1": [45, 64, 86, 89, 91, 95, 107, 113, 118, 122, 124, 124, 133, 138, 141, 143, 153, 168, 177, 183, 188, 188, 190, 199, 217, 223, 225, 228, 234, 245, 250, 256, 257, 277, 277, 279, 280, 292, 294, 309, 367, 382, 387, 397, 400, 405, 410, 415, 418, 424, 451, 460, 498, 498, 519, 538, 563, 573, 587, 616, 641, 642, 650, 666, 716, 730, 1645, 1653, 1683, 1695, 3572, 3574, 3581, 3601, 3624, 3624, 3627, 3642]}}, "density_of_states": {"bin_width_cm-1": 200, "percent_of_modes": [30, 28, 19, 9, 0, 0, 0, 0, 5, 0, 0, 0, 0, 0, 0, 0, 0, 5, 5]}, "mean_frequency_cm-1": 720, "mean_frequency_by_element_cm-1": {"Zn": 176, "Fe": 283, "O": 399, "H": 1673, "F": 283}, "debye_temperature_of_the_mean_frequency_K": 1382, "widest_gap_cm-1": 1876, "branch_groups": [{"branches": 66, "range_cm-1": [0, 730], "kinetic_energy_percent": {"F": 45, "H": 19, "O": 17}}, {"branches": 4, "range_cm-1": [1644, 1695], "kinetic_energy_percent": {"H": 93}}, {"branches": 4, "range_cm-1": [3571, 3615], "kinetic_energy_percent": {"H": 96}}, {"branches": 4, "range_cm-1": [3622, 3680], "kinetic_energy_percent": {"H": 92}}], "zero_point_energy_meV_per_atom": 133.9, "vibrational_free_energy_meV_per_atom": {"50 K": 134, "100 K": 132, "200 K": 123, "298 K": 106, "600 K": 24, "1000 K": -133}, "vibrational_entropy_J_per_K_mol_atoms": {"50 K": 1.4, "100 K": 5.2, "200 K": 12.8, "298 K": 19.0, "600 K": 32.2, "1000 K": 43.0}, "isochoric_heat_capacity_J_per_K_mol_atoms": {"50 K": 3.1, "100 K": 7.9, "200 K": 14.1, "298 K": 17.0, "600 K": 20.3, "1000 K": 21.8}, "isochoric_specific_heat_at_298_K_J_per_g_K": 0.878, "mean_on_site_force_constant_N_per_m": {"Zn": 166, "Fe": 340, "O": 606, "H": 278, "F": 115}, "rms_displacement_along_one_axis_at_298_K_Å": {"Zn": 0.097, "Fe": 0.082, "O": 0.159, "H": 0.191, "F": 0.122}, "rms_displacement_along_one_axis_at_0_K_Å": {"Zn": 0.045, "Fe": 0.04, "O": 0.079, "H": 0.151, "F": 0.067}, "rms_displacement_by_axis_at_298_K_Å": {"Zn": {"a": 0.089, "b": 0.099, "c": 0.104}, "Fe": {"a": 0.073, "b": 0.078, "c": 0.094}, "O": {"a": 0.123, "b": 0.218, "c": 0.113}, "H": {"a": 0.161, "b": 0.226, "c": 0.179}, "F": {"a": 0.108, "b": 0.123, "c": 0.134}}}, "structure": {"cell": {"a": 7.489, "b": 10.811, "c": 6.45}, "sites": [["Zn", "4a", 0, 0, 0], ["Fe", "4c", 0.25, 0.25, 0.25], ["O", "8h", 0, 0.0565, 0.7012], ["H", "16j", 0.1044, 0.0836, 0.6239], ["F", "4e", 0, 0.25, 0.3334], ["F", "16j", 0.2058, 0.1233, 0.0451]], "relaxed_in": "r²SCAN+U (U = 2.5 eV on Fe)", "starting_structure": "a measured one from the Crystallography Open Database"}, "ground_state": {"method": "r²SCAN+U", "program": "dft", "energy_above_hull_meV_per_atom": 0, "magnetic_order": "antiferromagnetic"}, "notes_on_the_results": {"notes": ["The zone's boundary is listed only where a wave doubles the cell. The softest mode there has 39% of its kinetic energy on F, 31% on O and 20% on Fe. O moves furthest.", "The forces are those of its calculated antiferromagnetic order at 0 K.", "The remaining notes are on the crystal's structure and ground state.", "The crystal's relaxation began in space group Imm2 with 26 atoms in the primitive cell, and ended within 0.03 Å of the higher symmetry of space group Imma."]}, "run_times": {"this_property": ["r²SCAN+U single point, 105 runs (spin-polarised): from 11 s (26 atoms, 64 k-points) to 51 s (52 atoms, 32 k-points) on 16 vCPUs (AMD EPYC), summing to 60 min.", "PBEsol+U single point (26 atoms, 45 k-points, spin-polarised): 24 s on 4 vCPUs (AMD EPYC).", "PBEsol+U relaxation, 2 runs (26 atoms, spin-polarised): 24 s (45 k-points, 9 steps) and 26 s (144 k-points, 2 steps) on 16 vCPUs (AMD EPYC).", "PBEsol+U single point with band energies, 2 runs (26 atoms, 144 k-points, spin-polarised): 32 s (bands at 74 k-points) and 40 s (bands at 100 k-points) on 16 vCPUs (AMD EPYC).", "PBEsol+U DFPT permittivity and Born charges with their ground state (26 atoms, 72 k-points, further k-points of its own for the field's response, spin-polarised): 47 s on 16 vCPUs (AMD EPYC).", "phonopy, phonon spectrum and thermal properties from given force constants (26 atoms): 31 s on 4 vCPUs (Intel Xeon).", "phonopy, phonon density of states from given force constants (26 atoms): 11 s on 4 vCPUs (Intel Xeon).", "phonopy, phonon dispersion from given force constants (26 atoms): 2 s on 4 vCPUs (Intel Xeon).", "Together these used 17 vCPU-hours."]}}